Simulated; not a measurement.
{"formula": "Cu3(TeO3)Cl3", "space_group": "P-1", "property": "magnetic ground state among collinear orders", "method": {"name": "r²SCAN+U (U = 3 eV on Cu)", "program": "dft", "known_error": "It can choose the wrong order, or give one to a crystal that really has none, and on three antiferromagnets of divalent Cu in our tests, r²SCAN with a U made the strongest coupling 1.3 to 1.9 times the measured one. Its competing phases and elements may have used any of our builds. Put on one zero, their energies agreed within 0.13 meV per atom in nine of ten, but about one magnetic run in fifty ended in another state."}, "notes": ["The moments are spins alone, and a site's is that within a sphere whose radius is about 0.4 of its atom's shortest bond.", "A label such as Cu1 counts that element's sites, in the structure's order.", "The values with spin–orbit coupling rest on a further run, with no atom moved and the spins started along c. All the others leave it out.", "In our tests on ten oxides and oxychlorides of divalent Cu, the gap in r²SCAN with a U missed measured ones by 0.4 eV on average, and was from 1.0 too narrow to 0.4 too wide."], "caution": "Some of these results are doubtful; see the notes after them.", "values": {"magnetic_order": "antiferromagnetic", "kind_of_order_is_decided_in_this_method": true, "net_moment_μB_per_formula_unit": 0.0, "site_moments_μB": {"Cu1": [0.66, -0.66], "Cu3": [0.67, -0.67], "Cl1": [0.07, -0.07], "Cl2": [0.07, -0.07]}, "with_spin_orbit": {"sizes_of_spin_moments_μB": {"Cu": {"from": 0.01, "to": 0.67}}}, "without_it_on_the_same_k_points": {"sizes_of_spin_moments_μB": {"Cu": {"from": 0.01, "to": 0.67}}}, "list_of_orders": [{"order": "the ground state's order (spins opposed in all of the Cu1–Cu1 pairs at 3.02 Å, all of the Cu1–Cu3 pairs at 3.28 Å, all at 4.01 Å and all of the Cu1–Cu1 pairs at 6.95 Å)", "energy_meV_per_magnetic_atom": -18.3}, {"order": "spins opposed in all of the Cu1–Cu1 pairs at 3.02 Å, all of the Cu1–Cu3 pairs at 3.28 Å, all at 4.01 Å and none of the Cu1–Cu1 pairs at 6.95 Å", "energy_meV_per_magnetic_atom": -18.0}, {"order": "spins opposed in all of the Cu1–Cu1 pairs at 3.02 Å, none of the Cu1–Cu3 pairs at 3.28 Å, all at 4.01 Å and all of the Cu1–Cu1 pairs at 6.95 Å", "energy_meV_per_magnetic_atom": -17.3}, {"order": "parallel spins", "energy_meV_per_magnetic_atom": 0}]}, "structure": {"cell": {"a": 6.254, "b": 6.246, "c": 9.485, "alpha": 81.67, "beta": 74.48, "gamma": 79.97}, "sites": [["Cu", "2i", 0.0311, 0.3843, 0.3638], ["Cu", "2i", 0.1578, 0.3734, 0.9037], ["Cu", "2i", 0.3134, 0.9548, 0.6387], ["O", "2i", 0.0067, 0.905, 0.6641], ["O", "2i", 0.0726, 0.6609, 0.4187], ["O", "2i", 0.3811, 0.9699, 0.4209], ["Te", "2i", 0.2429, 0.8691, 0.2932], ["Cl", "2i", 0.211, 0.4638, 0.1195], ["Cl", "2i", 0.261, 1.0041, 0.8793], ["Cl", "2i", 0.3847, 0.5189, 0.6886]], "relaxed_in": "r²SCAN+U (U = 3 eV on Cu)", "starting_structure": "a calculated one from the Open Quantum Materials Database"}, "ground_state": {"method": "r²SCAN+U", "program": "dft", "energy_above_hull_meV_per_atom": 0}, "notes_on_the_results": {"notes": ["By their coarse meshes of k-points, the list's energies can be several meV off.", "Spins are opposed in all of the Cu1–Cu1 pairs at 3.04 Å and in all of the Cu3–Cu3 pairs at 3.07 Å.", "This is the lowest state found from 35 collinear starts. The list's distances and energies, per magnetic atom, are from rougher runs with fewer k-points, on the structure relaxed from parallel spins. With the two compared states relaxed and with the full k-points, this state lies 19.8 meV per magnetic atom below parallel spins. The list leaves out further states, from −17.1 up. The atoms that count as magnetic here are 2/3 of the Cu.", "The electrons with a U may settle in several states, and this is the lowest that a search found in this cell."]}}